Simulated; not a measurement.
{"formula": "CrVO3", "space_group": "P1", "property": "effective masses", "method": {"name": "r²SCAN+U without spin–orbit coupling or phonons, as the bare bands' conductivity masses, averaged over each edge's carriers at 300 K", "program": "The DFT code and BoltzTraP2 26.3.1"}, "notes": ["A carrier's mass is the harmonic mean over directions.", "The distance to the next band is the least at one k-point, among the states within 0.1 eV of the edge.", "The moments are held in their order, which a real crystal may have lost at 300 K. Another order, even of nearly the same energy, can halve or double a heavy mass.", "Values are capped at 50 mₑ. A heavier mass is only rough, and the interpolation's noise can make it far too light.", "These masses can depend strongly on the U, and with the same U two codes differed by a quarter in one of our tests. Real carriers in such a crystal may hop as small polarons, which are left out.", "The remaining notes are on the crystal's structure and ground state.", "In our tests on oxides, the gap in r²SCAN with a U missed measured ones by 0.5 eV on average, and was about as often too wide as too narrow.", "r²SCAN+U can choose the wrong magnetic order, or give one to a crystal that really has none."], "caution": "Some of these results are doubtful; see the notes after them.", "values": {"electron_mass_mₑ": 13, "electron_masses_by_direction_mₑ": {"along b": 4.8, "along a": 35, "normal to the ab plane": "over 50"}, "electron_density_of_states_mass_mₑ": 11, "effective_density_of_conduction_states_at_300_K_per_cm3": 9.6e+20, "distance_to_the_next_conduction_band_of_its_spin_eV": 0.02, "hole_mass_mₑ": 9.6, "hole_masses_by_direction_mₑ": {"at 21° from [1−10]": 4.9, "at 22° from a": 9.3, "normal to the ab plane": "over 50"}, "hole_density_of_states_mass_mₑ": 7.6, "effective_density_of_valence_states_at_300_K_per_cm3": 5.3e+20, "distance_to_the_next_valence_band_of_its_spin_eV": 0.04}, "structure": {"cell": {"a": 5.005, "b": 5.431, "c": 7.354, "alpha": 83.52, "beta": 90.01, "gamma": 89.93}, "sites": [["Cr", "1a", 0, 0, 0], ["Cr", "1a", -0.0018, 0.6114, 0.3066], ["Cr", "1a", -0.0001, 0.607, 0.8083], ["Cr", "1a", 0.4989, 0.1105, 0.3045], ["V", "1a", 0.4984, 0.1046, 0.8033], ["V", "1a", 0.4995, 0.5041, 0.0082], ["V", "1a", 0.4995, 0.5067, 0.5057], ["V", "1a", 0.9971, 1.0085, 0.4998], ["O", "1a", 0.1487, 0.6516, 0.5573], ["O", "1a", 0.1529, 0.957, 0.2501], ["O", "1a", 0.1925, 0.3046, 0.9063], ["O", "1a", 0.304, 0.8036, 0.9049], ["O", "1a", 0.3418, 0.4559, 0.2542], ["O", "1a", 0.3531, 0.1502, 0.5567], ["O", "1a", 0.6525, 0.1502, 0.0561], ["O", "1a", 0.656, 0.4584, 0.7521], ["O", "1a", 0.6901, 0.8063, 0.3984], ["O", "1a", 0.8051, 0.3068, 0.3995], ["O", "1a", 0.8484, 0.6526, 0.058], ["O", "1a", 0.8527, 0.9563, 0.7497]], "relaxed_in": "r²SCAN+U (U = 1 eV on Cr and 1 eV on V)", "starting_structure": "a calculated one from the Materials Project"}, "ground_state": {"method": "r²SCAN+U", "program": "dft", "energy_above_hull_meV_per_atom": 9, "magnetic_order": "antiferromagnetic"}, "notes_on_the_results": {"notes": ["Electrons: 4.78 mₑ along b, 35.2 along a and 660 normal to the ab plane, with a harmonic mean of 12.5. Their density-of-states mass, with all bands and valleys, is 11.4 mₑ. At the edge's own wavevector, the next band of its spin lies 0.22 eV higher. Among the states within 0.1 eV of the edge, that vertical distance falls to about 0.02 eV.", "Holes: 4.90 mₑ at 21° from [1−10], 9.28 at 22° from a and 4400 normal to the ab plane, with a harmonic mean of 9.61. Their density-of-states mass, with all bands and valleys, is 7.60 mₑ. At the edge's own wavevector, the next band of its spin lies 0.13 eV lower. Among the states within 0.1 eV of the edge, that vertical distance falls to about 0.04 eV.", "The gap of these bands, 1.06 eV, is well under HSE06's, 2.47, but HSE06 can overstate the gaps of such compounds, so either may be the nearer.", "The magnetic cell is twice as large as the crystal's primitive cell. That folds the bands, so the next band can be the same one, brought from another wavevector."], "on_the_method": {"known_error": "We have no test on magnets or on bands as narrow as its electrons' and holes', whose masses depend strongly on the functional and the U, and whose real carriers often hop as small polarons."}}, "run_times": {"this_property": ["r²SCAN+U single point with band energies, 4 runs (40 atoms, 96 k-points, spin-polarised): from 3.5 min (bands at 76 k-points) to 8.4 min (bands at 320 k-points) on 16 vCPUs (Intel Xeon), summing to 27 min.", "BoltzTraP2, band interpolation and Boltzmann transport (40 atoms, 20 bands, 339 irreducible k-points): 8 s on 4 vCPUs (AMD EPYC).", "Together these used 7.2 vCPU-hours."]}}